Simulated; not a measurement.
{"formula": "Sr9CaSi6", "space_group": "I4/m", "property": "optical response and colour of a metal", "method": {"name": "r²SCAN", "program": "dft", "known_error": "In our tests on 21 metals, its reflectance near 633 nm missed the measured one by 4 percentage points in the median, but by 19 to 28 in copper, TiN and AuAl₂, and in an earlier test by 38 in VN."}, "notes": ["The spectrum is that of independent particles, without local fields or spin–orbit coupling. The free electrons' damping isn't calculated, but taken as 0.1 eV. The transitions between bands are smeared by 0.1 eV, and their lifetimes, which would smooth peaks and dips, are left out.", "A reflectance is a flat surface's at normal incidence, and the colour is that of its mirror reflection in daylight. They and ε are means over polarisations. The film is free-standing and has that mean ε, and the sunlight is AM1.5G. The sphere is far smaller than the wavelength, and a value for a range is a mean over photon energy. The dip is the lowest clear local minimum from 390 to 750 nm, and its place is only rough."], "caution": "Some of these results are doubtful; see the notes after them.", "values": {"unscreened_plasma_energy_of_free_electrons_eV": null, "polarisation_of_plasmon_and_onset": "none, as they are those of the mean ε", "lowest_plasmon_eV": null, "interband_onset_eV": null, "reflectance_percent": {"450 nm": 48, "550 nm": 47, "633 nm": 42, "650 nm": 40}, "permittivity_at_633_nm": {"ε1": 15, "ε2": 12}, "dip_in_reflectance": {"wavelength_nm": 700, "reflectance_percent": 37}, "interband_ε2": {"0.5 eV": 3.9, "0.75 eV": 6.2, "1 eV": 6.6, "1.25 eV": 7.5, "1.5 eV": 12, "2 eV": 14, "3 eV": 11, "5 eV": 5.1}, "colour_CIELAB": {"L*": 73, "a*": -3, "b*": -2, "C*": 4}, "sunlight_absorbed_by_an_opaque_piece_percent": 59, "daylight_through_a_10_nm_film_percent": 26, "width_of_hyperbolic_range_eV": 0.0, "absorption_of_a_small_sphere_in_water_um2_per_um3": {"400 to 700 nm": 14, "700 to 1350 nm": 3.7}, "mean_interband_ε2_from_800_to_2500_nm": 7.3}, "structure": {"cell": {"a": 8.023, "c": 15.843}, "sites": [["Sr", "2a", 0, 0, 0], ["Sr", "16i", 0.1795, 0.3158, 0.3611], ["Ca", "2b", 0, 0, 0.5], ["Si", "4e", 0, 0, 0.2492], ["Si", "8h", 0.1121, 0.3945, 0]], "relaxed_in": "r²SCAN", "starting_structure": "a calculated one from the Materials Project"}, "ground_state": {"method": "r²SCAN", "program": "dft", "energy_above_hull_meV_per_atom": 7, "magnetic_order": "none"}, "notes_on_the_results": {"notes": ["In this method it is a semimetal, whose few free carriers depend on how the Fermi level is smeared. Their plasma energy comes out about 0.9 eV (1.1 across c and 0.5 along c), which is too rough to count as a value, and the plasmon gets none either.", "Up to 8 eV, the mean ε₂ of the transitions between bands has a local peak of 18 at 2.3 eV. It is already over 1 at 0.3 eV, the lowest energy that is looked at, so no onset is given.", "At 633 nm, depending on the polarisation, it reflects 39% across c and 46% along c, a contrast of 7 points.", "The absorption of a small sphere of it in water has no strong, clear peak between 0.5 and 5 eV, but rises to 76 μm² per μm³ by 5 eV. The sphere's plasmon needs ε₁ near −3.5 and a small ε₂.", "From 2.73 eV to 3.11 eV, ε₁ is negative for one polarisation and positive for another, and that is the widest of several such stretches. But to count as hyperbolic it has to be larger in size than ε₂ in both, and no such range is 0.05 eV wide. Within that stretch it comes nearest at 2.77 eV, where ε is 1.0 + 12i across c and −2.0 + 19i along c."]}, "run_times": {"this_property": ["r²SCAN single point with independent-particle optics (16 atoms, 128 k-points, 250 bands, k·p interpolation between the k-points): 75 s on 16 vCPUs (AMD EPYC)."]}}